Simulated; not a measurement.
{"formula": "AgPuTiS4", "space_group": "Imma", "property": "orbital make-up of the electronic states", "method": {"name": "r²SCAN, with Löwdin's projections of the states", "program": "our DFT code", "known_error": "In our tests on 61 crystals, our DFT code and VASP agreed within 0.05 eV on a centre and 1 point on a share nine times in ten, but another choice of orbitals often changes a share by 10 to 60% of itself, and typically moves a centre by 0.1 eV, or by 0.3 for an early metal's d and 0.7 for a metal's p."}, "notes": ["Our DFT code projects the states on free atoms' orbitals, made orthogonal by Löwdin's method, and our own script averages over energy, so counts and shares are approximate.", "A shell's centre is the mean energy of the middle 80% of its filled states, over all its element's atoms, and its marks are the means around their 10% and 90% points. Its count includes its share of the bonds, so a formally empty shell has one too.", "Energies are from the Fermi level, and states are counted down to −12 eV, or −17 for Pu 6d, Ti 3d and S 3p. A shell may have gaps between its marks, so its centre is a mean and needn't be a level. Weight in a distant band can pull a mark far out, and the centre too.", "In reality the 5f states of Pu are much changed by spin–orbit coupling and by correlation, which are left out, so their figures are only a rough guide.", "Densities of states are of both spins, and are converged to about 5%, except beside narrow peaks and in dips. Those at the Fermi level are averaged over about 0.1 eV, so beside a steep edge they take in its tail.", "The rest of the states lies in shells that aren't named, such as most elements' outer s, or in no orbital, as between the atoms. Most metals' empty p shells aren't projected on, so their neighbours' counts and shares take in part of that weight.", "The d shell of Pu is wide enough to take in part of the neighbours' states, so its weight in the filled states and at the Fermi level can be too high.", "The remaining notes are on the crystal's structure and ground state.", "A partly filled 5f shell has several states in r²SCAN, and a calculation can end in one that is up to 0.1 eV per atom above the lowest, with another gap and another ranking of the magnetic orders.", "r²SCAN puts the filled 5f levels of plutonium too high and the empty ones too low, which can close a gap, and then makes its magnetic order unreliable.", "r²SCAN can give a metal moments that are too large, or that the real one lacks, and can choose the wrong order."], "caution": "The crystal's structure or ground state is in some doubt; see the notes after the results.", "structure": {"cell": {"a": 7.244, "b": 8.064, "c": 10.736}, "sites": [["Ag", "4e", 0, 0.25, 0.6477], ["Pu", "4a", 0, 0, 0], ["Ti", "4c", 0.25, 0.25, 0.25], ["S", "8h", 0, 0.0388, 0.2528], ["S", "8i", 0.2493, 0.25, 0.0231]], "relaxed_in": "r²SCAN", "starting_structure": "a calculated one from the Alexandria database"}, "values": {"filled_shells": {"Ag 4d": {"electrons_per_atom": 9.8, "centre_eV": -4.03, "lower_mark_eV": -5.1, "upper_mark_eV": -2.3}, "Pu 6d": {"electrons_per_atom": 2.2, "centre_eV": null, "lower_mark_eV": null, "upper_mark_eV": -2.2}, "Pu 5f": {"electrons_per_atom": 5.3, "centre_eV": -1.12, "lower_mark_eV": -2.6, "upper_mark_eV": -0.2}, "Ti 3d": {"electrons_per_atom": 2.6, "centre_eV": -3.43, "lower_mark_eV": null, "upper_mark_eV": -1.0}, "S 3p": {"electrons_per_atom": 4.6, "centre_eV": -3.49, "lower_mark_eV": -5.2, "upper_mark_eV": -1.7}}, "states_at_the_fermi_level_per_eV_per_atom": 0.42, "mean_states_per_eV_per_atom_in_ranges_from_the_fermi_level": {"−1.5 to 0 eV": 0.54, "−0.3 to 0 eV": 0.45, "0 to 0.3 eV": 0.34, "0 to 1.5 eV": 0.76}, "shares_at_the_fermi_level_percent": {"Pu 5f": 76, "Ti 3d": 16, "S 3p": 4, "Pu 6d": 1, "the rest": 2}, "states_at_the_fermi_level_per_eV_per_atom_of_its_element": {"Ag 4d": 0.01, "Pu 6d": 0.044, "Pu 5f": 2.25, "Ti 3d": 0.48, "S 3p": 0.03}}, "ground_state": {"method": "r²SCAN", "program": "our DFT code", "energy_above_hull_meV_per_atom": 13, "magnetic_order": "ferromagnetic"}, "notes_on_the_results": {"notes": ["Part of Pu 6d lies far down, among the s bands, which pull its lower mark down to −13.3 eV, and can pull its centre too, which comes out at −5.82 eV, so neither is given as a value.", "Part of Ti 3d lies far down, among the s bands, which pull its lower mark down to −7.6 eV, so that isn't given as a value.", "Within 1.5 eV of the Fermi level the density of states, per eV and atom and averaged over about 0.1 eV, is highest (1.27) at +0.75 eV. It stays above half of that from +0.33 to +1.33 eV. Within 1.5 eV of the Fermi level it is lowest (0.049) at −0.45 eV.", "The remaining notes are on the crystal's structure and ground state.", "The ground state's moments on plutonium are the spins alone, without the orbital moments that spin–orbit coupling brings. The real moments on plutonium, and their order, may be quite different, or they may vanish.", "Spin–orbit coupling takes the ground state's density of states at the Fermi level from 0.42 to 0.56 per eV per atom."]}, "run_times": {"this_property": ["Our DFT code, r²SCAN single point with density of states (14 atoms, 6×6×6 k-mesh, 11×11×11 k-mesh for the density of states, spin-polarised): 2.8 min on 16 vCPUs (Intel Xeon)."]}}